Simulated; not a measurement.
{"formula": "Mg7In2", "space_group": "P-31m", "property": "relaxed structure and formation energy", "method": {"name": "r²SCAN", "program": "dft", "known_error": "On alloys and other crystals with few anions or none in our tests, it missed measured formation enthalpies by 0.05 eV per atom and volumes by 1.5% on average. Its competing phases and elements may have used any of our builds. Put on one zero, their energies agreed within 0.13 meV per atom in nine of ten, but about one magnetic run in fifty ended in another state."}, "notes": ["A learned potential took the relaxation's first steps, and DFT finished it. No distortion of lower symmetry was looked for, except any that an order of spins or orbitals brings, so the crystal may be unstable against one.", "The hull is built from a list of measured and predicted phases of these elements, in the same method. Most of those were relaxed by a learned potential and then loosely by DFT, which in a few left the potential's cell as it was.", "The states at the Fermi level are averaged over about 0.1 eV.", "A label such as Mg1 counts that element's sites, in the structure's order.", "The formation energy is relative to hcp Mg and tetragonal In.", "Our list of phases has no other structure of this formula, so none was compared."], "structure": {"cell": {"a": 5.597, "c": 7.577}, "sites": [["Mg", "1a", 0, 0, 0], ["Mg", "6k", 0.3346, 0, 0.3317], ["In", "2c", "1/3", "2/3", 0]], "relaxed_in": "r²SCAN", "before_relaxation": {"source": "a calculated one from the Alexandria database", "space_group": "P-31m", "cell": {"a": 5.613, "c": 7.697}, "sites": [["Mg", "1a", 0, 0, 0], ["Mg", "6k", 0.3338, 0, 0.3328], ["In", "2c", "1/3", "2/3", 0]]}}, "values": {"formation_energy_eV_per_atom": -0.049, "energy_above_hull_meV_per_atom": 49, "cohesive_energy_eV_per_atom": 1.91, "band_gap_eV": 0.0, "states_at_fermi_level_per_eV_per_atom": 0.33, "unenhanced_sommerfeld_coefficient_mJ_per_K2_per_mol_of_atoms": 0.79, "density_g_per_cm3": 3.23, "volume_Å3_per_atom": 22.84, "magnetic_order": "none", "dimensions_of_bonding": 3, "is_polar": false, "nearest_neighbours_Å": {"Mg–In": 3.13, "Mg–Mg": 3.13}, "neighbours": {"Mg1": "6 Mg at 3.13 Å and 6 In at 3.23 Å [cuboctahedron]", "Mg2": "2 In at 3.13 Å and 10 Mg at 3.13 to 3.24 Å [cuboctahedron]", "In": "9 Mg (6 at 3.13 and 3 at 3.23 Å) and 3 In at 3.23 Å [cuboctahedron]"}, "lowest_mixture_of_other_formulas": [{"formula": "Mg3In", "space_group": "Pm-3m", "share_of_atoms": 0.889, "formation_energy_eV_per_atom": -0.111, "structure_is_from": "the Materials Project"}, {"formula": "Mg", "share_of_atoms": 0.111}], "energy_above_that_mixture_meV_per_atom": 49}, "notes_on_the_results": {"notes": ["The relaxed crystal is itself among the listed phases, one from Alexandria.", "No moments survive from a start with parallel spins."]}, "run_times": {"relaxation_and_ground_state": ["The learned potential PET-MAD, first guess at the structure, which DFT may not use (9 atoms): 11 s on 4 vCPUs (AMD EPYC).", "r²SCAN single point, 4 runs (9 atoms): from 8 s (245 k-points, light settings) to 16 s (567 k-points) on 4 vCPUs (AMD EPYC), summing to 48 s.", "r²SCAN relaxation, 2 runs (9 atoms): 6 s (245 k-points, 5 steps) and 13 s (567 k-points, 6 steps) on 16 vCPUs (AMD EPYC).", "r²SCAN single point with band energies (9 atoms, 294 k-points, bands at 144 k-points): 7 s on 16 vCPUs (AMD EPYC).", "Together these used 11 vCPU-minutes."]}}